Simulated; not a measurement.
{"formula": "CaCoNiB2", "space_group": "I-4m2", "property": "Bader charges", "method": {"name": "r²SCAN, with Bader's analysis of the density", "program": "our DFT code", "known_error": "In our tests on over 100 crystals, our DFT code's and VASP's mean charges of an element differed by 0.01 e in the median, and by about 0.3 e at most, in perchlorates, where our DFT code's match a calculation with all the electrons."}, "notes": ["A Bader charge is not an oxidation state: in a salt it's usually smaller, and in an alloy it also counts how the atoms share the space.", "Our own script averages the atoms' charges, and gives any maximum of the density on a bond between two like atoms of a non-metal or metalloid to those atoms.", "Electrons between the atoms, as in an electride, count as an atom's unless the density has a maximum there.", "The remaining notes are on the crystal's structure and ground state.", "r²SCAN puts the magnetic metals Cr, Fe and Co too low in energy beside many of their compounds, so one that has been made can seem unstable, most of all where that element is among its competing phases."], "structure": {"cell": {"a": 3.494, "c": 10.032}, "sites": [["Ca", "2a", 0, 0, 0], ["Co", "2c", 0, 0.5, 0.25], ["Ni", "2d", 0, 0.5, 0.75], ["B", "4e", 0, 0, 0.3417]], "relaxed_in": "r²SCAN", "starting_structure": "a calculated one from the Alexandria database"}, "values": {"mean_charges_e": {"Ca": 1.4, "Co": -0.11, "Ni": -0.18, "B": -0.55}, "mean_basin_volumes_Å3": {"Ca": 12.7, "Co": 11.8, "Ni": 11.9, "B": 12.4}}, "ground_state": {"method": "r²SCAN", "program": "our DFT code", "energy_above_hull_meV_per_atom": 48, "magnetic_order": "none"}, "run_times": {"this_property": ["Our DFT code, r²SCAN single point with Bader charges (5 atoms, 1,600 k-points): 21 s on 4 vCPUs (AMD EPYC)."]}}